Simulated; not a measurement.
{"formula": "Tl2Ba2CaCu2O8", "space_group": "I4/mmm", "property": "relaxed structure and ground state", "method": {"name": "HSEsol", "program": "dft", "in_general": "The crystal is relaxed with density functional theory in a plane-wave PAW code, using HSEsol, a hybrid of PBEsol with a quarter of exact exchange at short range, with spin. DFT starts from a learned potential's guess (PET-MAD or PET-OMat) where that lies near the starting structure, and from the starting structure too where the guess goes far. A few collinear magnetic orders are tried wherever a moment survives, and the relaxation keeps the starting symmetry unless such an order lowers it. All this is at 0 K, for perfectly ordered crystals, without zero-point energy, spin–orbit coupling, a Hubbard U or long-range dispersion forces. Here r²SCAN relaxes each crystal first and searches its magnetic orders. HSEsol then relaxes it again on a coarser k-mesh, and its energy is corrected to the usual mesh by the change that r²SCAN shows between the two. In HSE06, where we tested it, that leaves an error of about 2 meV per atom in an insulator, and up to 20 in a metal. Where both functionals give a crystal no moments and a gap of over 0.15 eV, and r²SCAN shows that the coarser mesh displaces its structure, that is corrected in the same way.", "caveats": ["Spin–orbit coupling, which is left out, may narrow this gap. In our tests on 202 insulators with thallium, pooled over methods from PBE and r²SCAN to hybrids and G₀W₀, it took 0.15 eV off the gap in the median, and up to 1.0.", "HSEsol keeps HSE06's screening length, which HSE06's authors chose partly by its agreement with 13 solids' measured band gaps, and this crystal may have been among them."]}, "structure": {"cell": {"a": 3.818, "c": 29.629}, "sites": [["Tl", "4e", 0, 0, 0.2879], ["Ba", "4e", 0, 0, 0.1157], ["Ca", "2a", 0, 0, 0], ["Cu", "4e", 0, 0, 0.4489], ["O", "4e", 0, 0, 0.2203], ["O", "4e", 0, 0, 0.3538], ["O", "8g", 0, 0.5, 0.0522]], "relaxed_in": "HSEsol", "starting_structure": "a calculated one from the Materials Project", "before_relaxation": {"space_group": "I4/mmm", "cell": {"a": 3.889, "c": 30.404}, "sites": [["Tl", "4e", 0, 0, 0.2877], ["Ba", "4e", 0, 0, 0.1172], ["Ca", "2a", 0, 0, 0], ["Cu", "4e", 0, 0, 0.4494], ["O", "4e", 0, 0, 0.2193], ["O", "4e", 0, 0, 0.3544], ["O", "8g", 0, 0.5, 0.0521]]}}, "values": {"volume_Å3_per_atom": 14.4, "density_g_per_cm3": 7.53, "formation_energy_eV_per_atom": -1.602, "band_gap_eV": 1.13, "least_direct_gap_eV": 1.75, "magnetic_order": "antiferromagnetic", "net_spin_moment_μB_per_formula_unit": 0.0, "largest_atomic_spin_moment_μB": 0.63}, "notes_on_the_results": {"notes": ["Relaxed Tl₂Ba₂CaCu₂O₈: space group I4/mmm, 15 atoms in the primitive cell, 14.40 Å³ per atom, 7.53 g/cm³", "Neighbours: Tl has 6 O (1 at 1.95, 1 at 2.00 and 4 at 2.71 Å, the nearest two 180° apart). Ba has 9 O (4 at 2.68, 4 at 2.85 and 1 at 3.10 Å). Ca has 8 O at 2.46 Å [CaO₈ cube]. Cu has 5 O (4 at 1.91 and 1 at 2.82 Å) [CuO₄ square]. O1 has 5 Tl (1 at 2.00 and 4 at 2.71 Å) and 1 Ba at 3.10 Å. O2 has 1 Tl at 1.95 Å, 1 Cu at 2.82 Å and 4 Ba at 2.85 Å. O3 has 2 Cu at 1.91 Å (178° apart), 2 Ca at 2.46 Å and 2 Ba at 2.68 Å. The shortest Cu–Cu distance is 3.03 Å, Ca–Cu 3.10 Å, Ba–Cu 3.31 Å, Ba–Ca 3.43 Å, Tl–Tl 3.51 Å, Ba–Ba 3.82 Å, Ca–Ca 3.82 Å and Tl–Ba 3.93 Å.", "Formation energy: −1.602 eV per atom, from hcp Tl (space group P6_3/mmc), bcc Ba (space group Im-3m), fcc Ca (space group Fm-3m), fcc Cu (space group Fm-3m) and O₂ molecules.", "Magnetism: antiferromagnetic, with no net moment. Spins are opposed in all of the Cu–Cu pairs at 3.03 Å and in all at 3.82 Å. The pairs that O bridges at over 140° are Cu–O–Cu at 3.82 Å (178°), all opposed. The moments within atomic spheres, whose radii are about 0.4 of each atom's shortest bond and so grow with it, are Cu ±0.63 μB. r²SCAN searched the magnetic orders from nine collinear starts, and its best with opposed spins was then relaxed in HSEsol, as were parallel spins. In HSEsol it lies 222 meV per Cu below them, give or take 150 on these k-meshes. Only one of the two has a gap, so they may differ in the state of their orbitals and not just in the coupling of their spins. r²SCAN ranked the orders without a gap, which changes the couplings, so an order that wasn't tried in HSEsol may lie lower. So that difference isn't given as the energy between orders. In r²SCAN itself, the best order with opposed spins lies 33 meV per Cu below parallel spins.", "r²SCAN had relaxed the crystal to 14.78 Å³ per atom.", "Band gap (HSEsol): 1.13 eV, indirect. The least direct gap is 1.75 eV. That is in the zone of the magnetic cell, which is twice as large as the crystal's primitive cell and folds its bands. Spin–orbit coupling, which is left out, may narrow this gap. In our tests on 202 insulators with thallium, pooled over methods from PBE and r²SCAN to hybrids and G₀W₀, it took 0.15 eV off the gap in the median, and up to 1.0. On this structure r²SCAN's gap is 0.08 eV, and its least direct gap is 0.84 eV."]}, "run_times": {"this_calculation": ["r²SCAN single point, 7 runs (15 atoms): from 14 s (128 k-points, light settings) to 38 s (81 k-points, spin-polarised, light settings) on 4 vCPUs (Intel Xeon), summing to 2.9 min.", "r²SCAN single point, 15 runs (30 atoms, spin-polarised): from 8 s (64 k-points, light settings) to 1.9 min (196 k-points) on 16 vCPUs, summing to 7.5 min.", "r²SCAN relaxation, 3 runs (spin-polarised): from 16 s (15 atoms, 200 k-points, 5 steps) to 85 s (30 atoms, 196 k-points, 6 steps) on 16 vCPUs, summing to 2.0 min.", "r²SCAN single point (30 atoms, 196 k-points, spin-polarised): 2.1 min on 16 vCPUs (AMD EPYC).", "r²SCAN relaxation (30 atoms, 196 k-points, spin-polarised, 7 steps): 12 min on 32 vCPUs (Intel Xeon).", "r²SCAN+U single point, 9 runs: from 10 s (15 atoms, 81 k-points, light settings) to 49 s (30 atoms, 24 k-points, spin-polarised, light settings) on 4 vCPUs (Intel Xeon), summing to 3.1 min.", "r²SCAN+U single point, 8 runs (spin-polarised): from 14 s (30 atoms, 64 k-points, light settings) to 2.7 min (15 atoms, 400 k-points) on 16 vCPUs, summing to 6.3 min.", "r²SCAN+U search for the lowest filling of the orbitals, 2 runs (spin-polarised, light settings): 27 s (30 atoms, 9 k-points) and 95 s (15 atoms, 25 k-points) on 4 vCPUs (Intel Xeon).", "HSEsol single point, 4 runs (30 atoms, 32 k-points, spin-polarised): 11 to 30 min each on 32 vCPUs (Intel Xeon), summing to 72 min.", "HSEsol single point, 2 runs (15 atoms, 64 k-points): 32 to 48 min each on 16 vCPUs.", "PBEsol+U single point, 3 runs (30 atoms, 9 k-points, spin-polarised): 14 to 19 s each on 4 vCPUs (Intel Xeon), summing to 47 s.", "PBEsol+U search for the lowest filling of the orbitals (30 atoms, 9 k-points, spin-polarised, light settings): 24 s on 4 vCPUs (Intel Xeon).", "HSEsol relaxation, 2 runs (30 atoms, 32 k-points, spin-polarised): 32 min (7 steps) and 6.4 h (8 steps) on 32 vCPUs (Intel Xeon).", "r²SCAN single point with band energies, 5 runs (30 atoms, 196 k-points, spin-polarised): from 47 s (bands at 26 k-points) to 1.9 min (bands at 74 k-points) on 16 vCPUs (Intel Xeon), summing to 5.8 min.", "HSEsol single point with band energies (30 atoms, 20 k-points, bands at 7 k-points, spin-polarised): 15 min on 16 vCPUs (Intel Xeon).", "Together these used 298 vCPU-hours."]}}